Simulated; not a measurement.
{"material": "amorphous SiO₂/largely crystalline HfO₂ with an oxide layer of 50% Ag and 50% Y, at 10.9×10¹⁴ cations/cm²", "family": "thinner and thicker dipole layers between amorphous silica and largely crystalline hafnia", "design": {"dopant": "Ag", "codopant": "Y", "share": 50, "cations": 12}, "added_cations_1e14_per_cm2": {"Ag": 5.44, "Y": 5.44}, "method": "Learned potentials made this structure. NEP89 quenched the two films, and PET-MAD relaxed them, and then, with every mass set to 25 u, melted the middle of the stack at 5000 K, held it at 3200 K for 4.5 ps, cooled it to 1400 K in 9 ps and then to 100 K, and relaxed it. r²SCAN at 500 eV (PAW, Γ point, dipole correction) then relaxed it for up to 12 steps, towards 0.12 eV/Å. Atoms tagged 0 stayed where the potentials put them, and those tagged 2 moved as one body. The undoped stacks' and crystalline oxides' values were calculated beforehand in the DFT code, with the same PAW files. A threshold shift is the vacuum step of a blank, which is the same stack with a layer of HfO₂, less this stack's. The blank's layer has as many cations as this one. What HSE06 adds to the blank is taken from a blank with eight. No cell was tested for whether bonds still join the silica to the hafnia.", "check_against_measurements": "At this dose the method failed its check. With La, Al and Y, mean shifts from the blank were 0.37 V off, where predicting no shift gives 0.29, though the three came out in the measured order. From the stack with no layer, which wasn't the check's zero, they were 0.20 V off. The measured values were interpolated or scaled from other doses, and the other elements and quantities are unchecked at this one. No measured shift was compared for Ag. Measured with Y alone, in other stacks: −0.14 V for 0.1 nm of its oxide, and −0.22 V for 0.7 nm (Zheng et al., IEEE Transactions on Electron Devices, 2022).", "limits": "There is no silicon channel, gate metal or fixed charge, and the layer was put at the interface by hand. The potentials have no explicit long-range electrostatics. PET-MAD's energies favour large dipoles more than r²SCAN's do, so it probably exaggerates differences between layers. The slab's free faces can set its gap. The melt's height is fixed by an assumed volume for each oxide, which the added thickness mostly repeats.", "note": "This is one small glass. Its step scatters from glass to glass by 0.6 to 1.2 V, depending on the layer, so only the mean of many is a prediction. A state's shares are as the DFT code divides it among the atoms, and another division would give other shares.", "zero_of_the_shifts": "The blank only adds HfO₂ to HfO₂, which should shift nothing, yet its vacuum step lies 0.41 ± 0.05 V from that of the stack with no layer, for an unknown cause. So the zero of these shifts is unsure by about that much, and those from the blank were mostly more negative than the measured ones.", "threshold_shift_of_all_cells_V": {"mean": -1.019, "standard_error": 0.088, "cells": 117, "mean_from_the_stack_with_no_layer": -0.579}, "r2SCAN": {"vacuum_step_hafnia_less_silica_eV": -1.164, "slab_gap_eV": 2.213, "highest_filled_state_shares": {"O": 0.46, "Si": 0.01, "Hf": 0.01, "Ag": 0.51, "Y": 0.01}, "lowest_empty_state_shares": {"O": 0.38, "Si": 0.01, "Hf": 0.03, "Ag": 0.54, "Y": 0.03}, "threshold_shift_V": -1.383, "largest_force_left_eV_per_angstrom": 0.205, "dopants": {"Ag": {"effective_coordination_number": 3.18, "oxygen_bond_angstrom": 2.312, "share_of_its_oxygens_on_Si": 0.41, "share_of_its_oxygens_on_Hf": 0.47}, "Y": {"effective_coordination_number": 5.43, "oxygen_bond_angstrom": 2.258, "share_of_its_oxygens_on_Si": 0.38, "share_of_its_oxygens_on_Hf": 0.43}}, "Si_O_Si_bridges": 43, "oxygens_on_one_Si": 10, "O_O_bonds": 0}, "structure_from_the_learned_potentials": {"cell_angstrom": [10.5, 10.5, 30.0], "elements": "O O Si O O O O Si Si O O Si O O O Si O O Si Si Si O O Si O O O Si O O Si Si O O O O O Si Si O O O Si Si O O Si O O Si O O O O O O O O O Si O Si Si O O O O Si Si O O Si Hf O O O Hf Hf O O O Hf O Hf O Hf Hf O O Hf Hf O O O O Hf O O O O Hf Hf O Hf Hf O O O O O O O O O Hf Hf Hf Hf O O O O O Hf O O Hf O O O O Hf O O O Hf Hf O O O Hf O O O O Ag O O O Ag O O Y O Ag Ag Y Ag O O Y O O Y Y Y Ag O", "tags": "100010111010110001101101111100110011101101010001000101011110010100001000112212121111212222222122211212122112112211121222122111111112122211221221111111111111111111111111", "positions_angstrom": [[9.356, 2.554, 10.839], [0.514, 7.755, 8.054], [7.578, 5.099, 6.092], [5.448, 2.96, 7.446], [9.98, 0.086, 11.19], [6.96, 9.418, 5.875], [8.16, 6.928, 11.583], [8.217, 2.705, 12.069], [2.525, 0.631, 9.428], [1.35, 4.02, 5.508], [8.223, 3.693, 19.145], [0.034, 3.964, 6.492], [1.161, 1.524, 9.605], [4.671, 9.954, 12.405], [3.249, 5.728, 5.738], [6.077, 6.374, 8.346], [7.47, 6.648, 5.518], [9.68, 6.262, 9.569], [10.114, 1.3, 10.094], [3.808, 7.034, 6.502], [5.419, 2.646, 10.998], [6.824, 3.306, 11.444], [5.039, 7.69, 5.673], [8.503, 10.257, 11.892], [0.44, 7.55, 11.51], [7.571, 9.803, 10.619], [5.84, 1.22, 10.427], [6.604, 6.481, 11.493], [6.71, 7.757, 7.779], [0.316, 5.029, 7.684], [6.344, 10.387, 9.726], [3.636, 0.731, 12.349], [4.504, 6.445, 7.876], [2.979, 3.756, 7.579], [7.931, 1.157, 12.496], [2.882, 0.325, 10.961], [10.136, 5.157, 11.922], [4.164, 3.02, 8.403], [9.681, 6.468, 11.173], [8.727, 9.254, 13.102], [4.05, 3.232, 5.255], [1.82, 6.164, 9.752], [5.555, 2.891, 5.84], [0.342, 2.768, 16.172], [9.461, 0.794, 8.686], [3.743, 1.508, 8.812], [9.966, 0.881, 7.156], [5.14, 9.278, 9.831], [0.534, 10.145, 6.844], [2.902, 4.169, 5.988], [2.411, 9.718, 8.583], [6.206, 6.174, 9.944], [6.595, 4.036, 5.328], [6.183, 5.491, 12.7], [0.008, 2.388, 6.88], [4.374, 2.214, 12.216], [5.539, 7.687, 11.92], [2.438, 5.979, 12.498], [3.094, 8.073, 11.156], [0.559, 6.25, 8.694], [9.084, 4.483, 5.926], [4.54, 8.8, 11.256], [1.488, 8.949, 7.498], [4.662, 3.578, 9.874], [8.576, 0.774, 6.346], [6.12, 1.372, 5.665], [6.996, 5.216, 7.627], [7.029, 0.372, 6.601], [1.946, 6.878, 11.25], [2.605, 8.134, 6.612], [6.599, 0.377, 8.225], [6.583, 7.89, 6.154], [1.793, 2.167, 19.248], [2.972, 8.978, 21.074], [6.523, 5.513, 24.737], [1.604, 0.265, 22.931], [4.398, 3.761, 20.631], [2.715, 9.012, 23.213], [5.664, 7.211, 18.766], [9.38, 3.764, 22.732], [3.44, 7.474, 15.366], [1.679, 5.55, 19.554], [6.717, 5.312, 17.091], [9.606, 3.767, 20.61], [4.08, 2.015, 24.701], [1.7, 8.934, 19.49], [0.128, 0.262, 24.318], [4.134, 0.266, 22.737], [9.329, 2.015, 24.692], [2.718, 2.015, 23.222], [7.964, 5.512, 23.209], [9.327, 5.518, 24.688], [6.524, 9.008, 24.737], [2.989, 2.108, 20.993], [1.271, 2.013, 24.745], [5.379, 0.259, 24.322], [4.131, 3.762, 22.738], [0.263, 1.878, 20.551], [8.946, 6.17, 14.74], [6.85, 3.76, 22.93], [4.434, 7.281, 20.548], [5.378, 7.26, 24.315], [0.518, 7.218, 19.059], [5.378, 3.761, 24.323], [7.966, 2.012, 23.214], [8.309, 7.069, 18.982], [2.999, 5.506, 21.085], [1.601, 3.763, 22.931], [8.245, 5.489, 21.03], [5.695, 0.475, 18.994], [9.378, 7.262, 22.726], [6.851, 0.261, 22.927], [0.265, 5.541, 20.978], [10.248, 9.178, 15.832], [6.927, 2.018, 19.548], [0.126, 3.763, 24.32], [9.454, 10.433, 17.157], [2.714, 5.515, 23.215], [1.27, 5.515, 24.739], [9.382, 0.267, 22.73], [8.346, 0.505, 18.978], [4.129, 7.26, 22.731], [6.523, 2.009, 24.741], [4.356, 0.271, 20.567], [8.271, 1.976, 21.114], [0.301, 8.994, 20.926], [9.606, 0.183, 20.596], [5.524, 2.021, 21.012], [3.05, 3.877, 19.032], [3.007, 7.254, 19.057], [2.801, 0.256, 19.166], [0.126, 7.262, 24.312], [8.265, 9.013, 20.954], [1.597, 7.263, 22.92], [4.081, 9.011, 24.687], [7.964, 9.012, 23.207], [6.977, 5.425, 19.13], [5.437, 9.019, 20.693], [6.848, 7.262, 22.92], [1.272, 9.01, 24.737], [9.548, 7.226, 20.607], [9.33, 9.013, 24.682], [4.079, 5.515, 24.692], [0.548, 3.896, 19.123], [5.701, 3.573, 18.991], [4.472, 3.756, 17.092], [6.278, 7.157, 14.991], [2.615, 0.642, 13.557], [9.604, 1.704, 16.308], [2.424, 0.778, 15.668], [4.702, 4.848, 15.13], [5.527, 5.513, 20.661], [4.28, 6.505, 13.615], [8.521, 3.554, 13.427], [9.473, 5.899, 17.402], [3.039, 3.532, 14.69], [6.969, 9.053, 19.04], [0.738, 9.864, 13.243], [7.792, 9.344, 16.886], [10.367, 4.299, 16.28], [5.007, 6.75, 16.69], [1.512, 2.141, 17.19], [0.993, 2.815, 14.646], [10.397, 4.694, 13.937], [8.282, 8.218, 14.953], [7.091, 5.021, 14.754], [1.644, 8.403, 15.602], [0.255, 10.241, 18.71]]}, "structure_after_r2SCAN": {"cell_angstrom": [10.5, 10.5, 30.0], "elements": "O O Si O O O O Si Si O O Si O O O Si O O Si Si Si O O Si O O O Si O O Si Si O O O O O Si Si O O O Si Si O O Si O O Si O O O O O O O O O Si O Si Si O O O O Si Si O O Si Hf O O O Hf Hf O O O Hf O Hf O Hf Hf O O Hf Hf O O O O Hf O O O O Hf Hf O Hf Hf O O O O O O O O O Hf Hf Hf Hf O O O O O Hf O O Hf O O O O Hf O O O Hf Hf O O O Hf O O O O Ag O O O Ag O O Y O Ag Ag Y Ag O O Y O O Y Y Y Ag O", "tags": "100010111010110001101101111100110011101101010001000101011110010100001000112212121111212222222122211212122112112211121222122111111112122211221221111111111111111111111111", "positions_angstrom": [[9.48, 2.503, 10.796], [0.514, 7.755, 8.054], [7.578, 5.099, 6.092], [5.448, 2.96, 7.446], [10.032, 0.006, 11.148], [6.96, 9.418, 5.875], [8.143, 6.816, 11.608], [8.304, 2.627, 11.951], [2.574, 0.601, 9.466], [1.35, 4.02, 5.508], [8.455, 3.317, 18.68], [0.034, 3.964, 6.492], [1.21, 1.475, 9.604], [4.746, 9.867, 12.398], [3.249, 5.728, 5.738], [6.077, 6.374, 8.346], [7.47, 6.648, 5.518], [9.64, 6.31, 9.502], [10.178, 1.232, 10.072], [3.808, 7.034, 6.502], [5.516, 2.61, 10.922], [6.962, 3.244, 11.241], [5.039, 7.69, 5.673], [8.521, 10.179, 11.772], [0.382, 7.445, 11.527], [7.6, 9.717, 10.496], [5.819, 1.133, 10.408], [6.598, 6.382, 11.453], [6.71, 7.757, 7.779], [0.316, 5.029, 7.684], [6.328, 10.308, 9.693], [3.806, 0.711, 12.372], [4.504, 6.445, 7.876], [2.979, 3.756, 7.579], [7.949, 1.089, 12.348], [2.943, 0.333, 11.022], [10.078, 4.996, 11.701], [4.164, 3.02, 8.403], [9.644, 6.385, 11.111], [8.634, 9.167, 12.959], [4.05, 3.232, 5.255], [1.81, 6.149, 9.752], [5.555, 2.891, 5.84], [0.561, 2.517, 15.775], [9.461, 0.794, 8.686], [3.743, 1.508, 8.812], [9.966, 0.881, 7.156], [5.113, 9.2, 9.837], [0.534, 10.145, 6.844], [2.902, 4.169, 5.988], [2.411, 9.718, 8.583], [6.197, 6.135, 9.915], [6.595, 4.036, 5.328], [6.12, 5.291, 12.526], [0.008, 2.388, 6.88], [4.539, 2.198, 12.195], [5.57, 7.592, 11.918], [2.27, 5.809, 12.497], [3.11, 7.94, 11.285], [0.559, 6.25, 8.694], [9.084, 4.483, 5.926], [4.559, 8.702, 11.281], [1.488, 8.949, 7.498], [4.695, 3.563, 9.862], [8.576, 0.774, 6.346], [6.12, 1.372, 5.665], [6.996, 5.216, 7.627], [7.029, 0.372, 6.601], [1.879, 6.804, 11.278], [2.605, 8.134, 6.612], [6.599, 0.377, 8.225], [6.583, 7.89, 6.154], [2.014, 1.782, 18.748], [3.207, 8.59, 20.535], [6.781, 5.12, 24.244], [1.862, -0.128, 22.438], [4.63, 3.364, 20.15], [2.973, 8.618, 22.72], [5.942, 6.855, 18.4], [9.638, 3.37, 22.24], [3.52, 7.278, 15.212], [1.917, 5.142, 19.047], [6.834, 4.928, 16.731], [9.846, 3.375, 20.126], [4.338, 1.622, 24.208], [1.947, 8.545, 18.939], [0.386, -0.132, 23.825], [4.392, -0.128, 22.244], [9.587, 1.621, 24.2], [2.976, 1.621, 22.729], [8.223, 5.119, 22.716], [9.586, 5.124, 24.196], [6.782, 8.614, 24.245], [3.235, 1.671, 20.481], [1.53, 1.62, 24.252], [5.637, -0.134, 23.829], [4.389, 3.368, 22.245], [0.518, 1.48, 20.086], [9.072, 5.933, 14.536], [7.108, 3.367, 22.437], [4.676, 6.901, 20.082], [5.636, 6.866, 23.823], [0.789, 6.838, 18.561], [5.636, 3.368, 23.83], [8.224, 1.618, 22.722], [8.555, 6.697, 18.534], [3.236, 5.13, 20.585], [1.859, 3.37, 22.439], [8.504, 5.106, 20.557], [5.937, 0.095, 18.511], [9.636, 6.868, 22.233], [7.109, -0.132, 22.435], [0.517, 5.162, 20.474], [10.391, 9.084, 15.282], [7.164, 1.643, 19.094], [0.384, 3.369, 23.828], [9.651, 10.23, 16.727], [2.973, 5.121, 22.722], [1.528, 5.122, 24.246], [9.64, -0.127, 22.238], [8.594, 0.15, 18.56], [4.387, 6.867, 22.238], [6.781, 1.616, 24.249], [4.602, -0.112, 20.062], [8.525, 1.606, 20.641], [0.573, 8.611, 20.403], [9.873, -0.202, 20.133], [5.77, 1.62, 20.553], [3.276, 3.476, 18.566], [3.307, 6.829, 18.501], [3.091, -0.149, 18.552], [0.384, 6.869, 23.82], [8.534, 8.627, 20.489], [1.855, 6.87, 22.428], [4.339, 8.617, 24.195], [8.223, 8.618, 22.714], [7.223, 5.052, 18.713], [5.678, 8.656, 20.255], [7.107, 6.868, 22.427], [1.53, 8.616, 24.245], [9.819, 6.846, 20.123], [9.588, 8.62, 24.19], [4.337, 5.122, 24.2], [0.787, 3.483, 18.672], [5.928, 3.176, 18.542], [4.718, 3.177, 16.627], [6.321, 6.897, 14.799], [2.977, 0.777, 13.725], [9.729, 1.592, 16.067], [3.101, 0.041, 15.889], [4.692, 4.625, 14.894], [5.761, 5.109, 20.211], [4.254, 6.266, 13.454], [8.604, 3.426, 13.317], [9.708, 5.763, 16.825], [3.17, 3.082, 14.332], [7.228, 8.679, 18.614], [0.715, 10.552, 13.527], [8.012, 9.094, 16.52], [10.898, 4.116, 15.969], [5.023, 6.36, 16.475], [1.74, 1.786, 16.701], [0.93, 2.486, 14.166], [10.608, 4.554, 13.669], [8.295, 7.962, 14.649], [7.164, 4.789, 14.518], [1.717, 8.156, 15.282], [0.504, 9.897, 18.215]]}, "run_times": ["melt and quench of 2 cells with the learned potential PET-MAD, 64 runs (168 atoms): 2,908 to 5,626 s each on 4 vCPUs (AMD EPYC, Intel Xeon).", "r²SCAN relaxation, 120 runs (168 atoms): 112 to 866 s each on 16 vCPUs (AMD EPYC, Intel Xeon).", "HSE06 single point, 4 runs (168 atoms): 666 to 1,757 s each on 16 vCPUs (AMD EPYC, Intel Xeon)."]}